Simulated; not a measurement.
{"formula": "BaTaNbS6", "space_group": "P3", "property": "phonon spectrum", "method": {"name": "harmonic phonons by finite displacements in r²SCAN+rVV10", "program": "The DFT code for the forces and phonopy 4.13 for the dynamical matrices, with our own scripts for the force constants, their interpolation and the sums", "known_error": "In our tests of r²SCAN on insulators without moments, the highest optical frequency at Γ, without any longitudinal shift, was typically 1.3% from the measured one (91 crystals) and the entropy at 298 K 1.2% (62), with nine in ten within about 6 and 4%, but one soft polar mode was 30% too low. Those tests had phonopy's usual interpolation, and not this one, which hasn't been tested against measurement. It's least sure for the softest sound waves, which it can make too stiff or too soft, and so for the displacements, above all in layers, chains or molecules."}, "notes": ["The force constants are from frozen waves at 4 distinct wavevectors, on a superlattice that is at least 12 Å across.", "The LO–TO splitting is from Born charges and ε∞ found by perturbation theory with r²SCAN.", "The sums over the modes are given whether or not the crystal survives to each temperature, and leave out anharmonicity and thermal expansion.", "An instability between the calculated wavevectors could be missed, as could a weak one to a uniform strain.", "The Debye temperature is that of a Debye spectrum with the same mean frequency, and can lie far from the usual one, which rests on the sound waves.", "The values leave out spin–orbit coupling.", "The remaining notes are on the crystal's structure and ground state.", "The gap in r²SCAN+rVV10 is typically 20 to 30% too narrow, by our tests."], "caution": "The crystal's structure or ground state is in some doubt; see the notes after the results.", "structure": {"cell": {"a": 6.335, "c": 6.305}, "sites": [["Ba", "1a", 0, 0, 0], ["Ta", "1b", "1/3", "2/3", 0.3879], ["Nb", "1c", "2/3", "1/3", 0.4125], ["S", "3d", 0.0043, 0.3545, 0.6054], ["S", "3d", 0.478, 0.4741, 0.1413]], "relaxed_in": "r²SCAN+rVV10", "starting_structure": "a calculated one from the Alexandria database"}, "values": {"has_imaginary_modes": false, "highest_frequency_cm-1": 406, "optical_frequencies_at_gamma_cm-1": [50, 58, 59, 59, 100, 100, 122, 128, 128, 142, 196, 196, 254, 254, 281, 281, 301, 301, 304, 347, 361, 361, 369, 406], "frequencies_at_zone_boundary_cm-1": {"A": [23, 23, 46, 50, 50, 67, 82, 84, 84, 110, 127, 127, 143, 200, 200, 261, 261, 283, 283, 304, 304, 308, 352, 352, 362, 374, 406], "M": [23, 40, 49, 53, 62, 75, 96, 98, 103, 106, 125, 138, 168, 190, 215, 258, 274, 278, 291, 302, 308, 320, 360, 362, 364, 370, 390], "L": [34, 41, 49, 61, 68, 86, 88, 93, 97, 105, 123, 131, 167, 190, 216, 260, 276, 289, 292, 305, 309, 332, 355, 356, 357, 361, 387]}, "dispersion_cm-1": {"(ζ, 0, 0)": {"ζ = 0": [0, 0, 0, 50, 58, 59, 63, 100, 101, 122, 128, 130, 142, 196, 205, 254, 264, 281, 293, 301, 304, 342, 347, 361, 369, 374, 406], "ζ = 1/4*": [18, 34, 44, 52, 59, 68, 76, 96, 103, 114, 129, 135, 155, 193, 210, 259, 267, 277, 292, 301, 306, 335, 350, 361, 366, 374, 399], "ζ = 1/2": [23, 40, 49, 53, 62, 75, 96, 98, 103, 106, 125, 138, 168, 190, 215, 258, 274, 278, 291, 302, 308, 320, 360, 362, 364, 370, 390]}, "(ζ, ζ, 0)": {"ζ = 0": [0, 0, 0, 50, 58, 59, 63, 100, 101, 122, 128, 130, 142, 196, 205, 254, 264, 281, 293, 301, 304, 342, 347, 361, 369, 374, 406], "ζ = 1/3*": [36, 45, 52, 57, 59, 79, 90, 97, 102, 109, 132, 133, 179, 183, 217, 261, 276, 277, 294, 303, 308, 314, 357, 364, 369, 371, 382], "ζ = 1/2": [23, 40, 49, 53, 62, 75, 96, 98, 103, 106, 125, 138, 168, 190, 215, 258, 274, 278, 291, 302, 308, 320, 360, 362, 364, 370, 390]}, "(0, 0, ζ)": {"ζ = 0": [0, 0, 0, 53, 59, 59, 79, 100, 100, 122, 128, 128, 143, 196, 196, 254, 254, 281, 281, 301, 301, 307, 361, 361, 365, 372, 406], "ζ = 1/4*": [16, 17, 36, 54, 55, 56, 82, 93, 93, 117, 127, 127, 143, 198, 198, 257, 258, 281, 282, 302, 303, 308, 357, 357, 363, 373, 406], "ζ = 1/2": [23, 23, 46, 50, 50, 67, 82, 84, 84, 110, 127, 127, 143, 200, 200, 261, 261, 283, 283, 304, 304, 308, 352, 352, 362, 374, 406]}}, "density_of_states": {"bin_width_cm-1": 25, "percent_of_modes": [1, 9, 11, 11, 6, 7, 3, 4, 4, 0, 6, 9, 9, 3, 14, 3, 1]}, "mean_frequency_cm-1": 200, "mean_frequency_by_element_cm-1": {"Ba": 67, "Ta": 109, "Nb": 172, "S": 242}, "debye_temperature_of_the_mean_frequency_K": 383, "widest_gap_cm-1": 35, "branch_groups": [{"branches": 15, "range_cm-1": [0, 219], "kinetic_energy_percent": {"S": 49, "Ba": 20, "Ta": 17, "Nb": 14}}, {"branches": 12, "range_cm-1": [254, 406], "kinetic_energy_percent": {"S": 89}}], "zero_point_energy_meV_per_atom": 37.2, "vibrational_free_energy_meV_per_atom": {"50 K": 36, "100 K": 31, "200 K": 12, "298 K": -18, "600 K": -151, "1000 K": -386}, "vibrational_entropy_J_per_K_mol_atoms": {"50 K": 5.4, "100 K": 12.8, "200 K": 24.8, "298 K": 33.4, "600 K": 49.9, "1000 K": 62.4}, "isochoric_heat_capacity_J_per_K_mol_atoms": {"50 K": 7.8, "100 K": 13.8, "200 K": 20.3, "298 K": 22.6, "600 K": 24.3, "1000 K": 24.7}, "isochoric_specific_heat_at_298_K_J_per_g_K": 0.337, "mean_on_site_force_constant_N_per_m": {"Ba": 47, "Ta": 219, "Nb": 233, "S": 133}, "rms_displacement_along_one_axis_at_298_K_Å": {"Ba": 0.146, "Ta": 0.124, "Nb": 0.113, "S": 0.133}, "rms_displacement_along_one_axis_at_0_K_Å": {"Ba": 0.047, "Ta": 0.038, "Nb": 0.042, "S": 0.057}, "rms_displacement_by_axis_at_298_K_Å": {"Ba": {"c": 0.163, "perpendicular to c": 0.136}, "Ta": {"c": 0.163, "perpendicular to c": 0.098}, "Nb": {"c": 0.136, "perpendicular to c": 0.1}, "S": {"c": 0.145, "perpendicular to c": 0.126}}}, "ground_state": {"method": "r²SCAN+rVV10", "program": "dft", "energy_above_hull_meV_per_atom": 69, "magnetic_order": "none"}, "notes_on_the_results": {"notes": ["For the interpolation, each force constant, apart from the dipoles' part, which is summed by Ewald's method, is shared among its pair's periodic images, with weights that fall as the seventh power of their distance, and the shares are then adjusted to meet Born and Huang's conditions of rotational invariance and zero stress. That leaves the modes at the superlattice's own wavevectors as they were calculated.", "The optical frequencies at Γ are without the shift of the longitudinal modes, which takes none above the highest.", "The zone's boundary is listed only where a wave doubles the cell. The softest mode there has 38% of its kinetic energy on S, 33% on Ta, 17% on Nb and 12% on Ba, and moves the atoms mostly perpendicular to c. S moves furthest.", "The dispersion's lines are in the reciprocal axes of the conventional cell, and run from Γ up to the wave that doubles the primitive cell. A point with * is interpolated, which is least sure for the lowest branches, and can make a real mode imaginary, or an imaginary one real. At ζ = 0 the longitudinal modes have their shift for that direction.", "The remaining notes are on the crystal's structure and ground state.", "The crystal's relaxation moved far from the starting structure."]}, "run_times": {"this_property": ["r²SCAN+rVV10 single point (9 atoms, 144 k-points): 22 s on 4 vCPUs (Intel Xeon).", "r²SCAN+rVV10 single point, 81 runs: from 8 s (9 atoms, 144 k-points) to 44 s (18 atoms, 72 k-points) on 16 vCPUs, summing to 25 min.", "r²SCAN DFPT permittivity and Born charges with their ground state (9 atoms, 5×5×5 k-mesh, further k-points of its own for the field's response): 12 s on 16 vCPUs (Intel Xeon).", "phonopy, phonon spectrum and thermal properties from given force constants (9 atoms): 3 s on 4 vCPUs (AMD EPYC).", "phonopy, phonon spectrum and thermal properties from given force constants (9 atoms): 20 s on 1 vCPU (Intel Xeon).", "phonopy, phonon density of states from given force constants (9 atoms): 9 s on 1 vCPU (Intel Xeon).", "phonopy, phonon dispersion from given force constants (9 atoms): 1 s on 1 vCPU (Intel Xeon).", "Together these used 6.9 vCPU-hours."]}}